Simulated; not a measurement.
{"formula": "NpPuS3", "space_group": "Pnma", "property": "magnetic ground state among collinear orders", "method": {"name": "r²SCAN", "program": "dft", "known_error": "On compounds of Ce, Yb and the actinides in our tests, it told rightly whether a magnet has a net moment or is an antiferromagnet in 29 of 41, and gave moments to 30 of 43 that have no magnetic order."}, "notes": ["The moments are spins alone, and a site's is that within a sphere whose radius is about 0.4 of its atom's shortest bond.", "A label such as S1 counts that element's sites, in the structure's order.", "The values with spin–orbit coupling rest on a further run, with no atom moved and the spins started along c. All the others leave it out. A small change in an actinide's spin doesn't show that the coupling matters little.", "The polarisation is averaged over about 0.1 eV.", "A partly filled 5f shell has several states in r²SCAN, and a calculation can end in one that is up to 0.1 eV per atom above the lowest, with another gap and another ranking of the magnetic orders.", "The moments on neptunium and plutonium are the spins alone, without the orbital moment, which opposes the spin and is usually as large or larger. The real moments on neptunium and plutonium, and their order, may be quite different, or they may vanish. With five 5f electrons plutonium's real moment is about 1 μB at most, and with six it is zero, so a larger spin here doesn't mean a larger real moment.", "The fillings of the 5f orbitals in these states weren't compared, so some of the difference between them may not be a coupling of the spins.", "r²SCAN can give a metal moments that are too large, or that the real one lacks, and can choose the wrong order."], "caution": "Some of these results are doubtful; see the notes after them.", "structure": {"cell": {"a": 7.527, "b": 3.989, "c": 15.337}, "sites": [["Np", "4c", 0.2413, 0.25, 0.0405], ["Pu", "4c", 0.3758, 0.25, 0.7859], ["S", "4c", 0.1244, 0.25, 0.4283], ["S", "4c", 0.3446, 0.25, 0.2198], ["S", "4c", 0.4861, 0.25, 0.6057]], "relaxed_in": "r²SCAN", "starting_structure": "a calculated one from the Alexandria database"}, "values": {"magnetic_order": "ferromagnetic", "kind_of_order_is_decided_in_this_method": true, "net_moment_μB_per_formula_unit": 9.0, "magnetisation_T": 0.91, "site_moments_μB": {"Np": 3.59, "Pu": 4.78, "S1": -0.06, "S2": -0.08, "S3": -0.08}, "spin_polarisation_at_fermi_level_percent": 100, "whole_band_gap_of_the_insulating_spin_eV": 1.8, "with_spin_orbit": {"sizes_of_spin_moments_μB": {"Np": 3.44, "Pu": 4.61}, "net_spin_moment_μB_per_formula_unit": 8.72}, "without_it_on_the_same_k_points": {"sizes_of_spin_moments_μB": {"Np": 3.59, "Pu": 4.78}, "net_spin_moment_μB_per_formula_unit": 9.0}, "list_of_orders": [{"order": "parallel spins", "energy_meV_per_magnetic_atom": 0}, {"order": "spins opposed in none of the Pu–Pu pairs at 3.92 Å, none of the Np–Np pairs at 3.99 Å, all of the Np–Pu pairs at 4.03 Å, none of the Pu–Pu pairs at 5.59 Å, all of the Np–Pu pairs at 5.67 Å and 1/3 at 5.71 Å", "energy_meV_per_magnetic_atom": 22}, {"order": "spins opposed in all of the Pu–Pu pairs at 3.92 Å, none of the Np–Np pairs at 3.99 Å, all of the Np–Pu pairs at 4.03 Å, all of the Pu–Pu pairs at 5.59 Å, all of the Np–Pu pairs at 5.67 Å and 2/3 at 5.71 Å", "energy_meV_per_magnetic_atom": 25}, {"order": "Np opposed to Pu (spins opposed in none of the Pu–Pu pairs at 3.92 Å, none of the Np–Np pairs at 3.99 Å, all of the Np–Pu pairs at 4.03 Å, none of the Pu–Pu pairs at 5.59 Å, all of the Np–Pu pairs at 5.67 Å and all at 5.71 Å)", "energy_meV_per_magnetic_atom": 43}]}, "ground_state": {"method": "r²SCAN", "program": "dft", "energy_above_hull_meV_per_atom": 0}, "notes_on_the_results": {"notes": ["By their coarse meshes of k-points, the list's energies can be several meV off.", "The pairs that S bridges at over 140° are Pu–S–Pu at 5.59 Å (159°); and Np–S–Pu at 5.67 Å (158°) and 5.71 Å (156°).", "This is the lowest state found from 17 collinear starts. The list's distances and energies, per Np or Pu atom, are from rougher runs with fewer k-points, on the structure relaxed from parallel spins. With the two compared states relaxed and with the full k-points, the best other state lies 20 meV per Np or Pu atom higher. The list leaves out further states, from +32 up.", "It is a half-metal, with its gap in the minority spin. r²SCAN puts the filled 5f levels of neptunium and plutonium too high and the empty ones too low, which can close a gap, and then makes its magnetic order and spin polarisation unreliable.", "The ground state's bands, in r²SCAN, touch or overlap only slightly, and that functional can close a real gap.", "Spin–orbit coupling takes the ground state's density of states at the Fermi level from 0.06 to 0.09 per eV per atom."]}}